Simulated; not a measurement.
{"formula": "GeTe2", "space_group": "C2/c", "property": "orbital make-up of the electronic states", "method": {"name": "r²SCAN+rVV10, with Löwdin's projections of the states", "program": "our DFT code", "known_error": "In our tests on 61 crystals, our DFT code and VASP agreed within 0.05 eV on a centre and 1 point on a share nine times in ten, but another choice of orbitals often changes a share by 10 to 60% of itself, and typically moves a centre by 0.1 eV, or by 0.3 for an early metal's d and 0.7 for a metal's p."}, "notes": ["Our DFT code projects the states on free atoms' orbitals, made orthogonal by Löwdin's method, and our own script averages over energy, so counts and shares are approximate.", "A shell's centre is the mean energy of the middle 80% of its filled states, over all its element's atoms, and its marks are the means around their 10% and 90% points. Its count includes its share of the bonds, so a formally empty shell has one too.", "Energies are from the Fermi level, and states are counted down to −17 eV. A shell may have gaps between its marks, so its centre is a mean and needn't be a level. Weight in a distant band can pull a mark far out, and the centre too.", "Densities of states are of both spins, and are converged to about 5%, except beside narrow peaks and in dips. Those at the Fermi level are averaged over about 0.1 eV, so beside a steep edge they take in its tail.", "The rest of the states lies in shells that aren't named, such as most elements' outer s, or in no orbital, as between the atoms.", "These states are calculated without spin–orbit coupling, which would split Te 5p."], "structure": {"cell": {"a": 11.08, "b": 6.756, "c": 6.626, "beta": 122.22}, "sites": [["Ge", "4e", 0, -0.0011, 0.25], ["Te", "8f", 0.1389, 0.2271, 0.6222]], "relaxed_in": "r²SCAN+rVV10", "starting_structure": "a calculated one from the Alexandria database"}, "values": {"filled_shells": {"Ge 4s": {"electrons_per_atom": 1.4, "centre_eV": -9.11, "lower_mark_eV": -13.0, "upper_mark_eV": -5.7}, "Ge 4p": {"electrons_per_atom": 2.4, "centre_eV": null, "lower_mark_eV": null, "upper_mark_eV": -1.7}, "Te 5s": {"electrons_per_atom": 1.8, "centre_eV": -10.63, "lower_mark_eV": -12.8, "upper_mark_eV": -5.7}, "Te 5p": {"electrons_per_atom": 4.2, "centre_eV": -2.19, "lower_mark_eV": -5.6, "upper_mark_eV": -0.5}}, "states_at_the_fermi_level_per_eV_per_atom": 0.083, "mean_states_per_eV_per_atom_in_ranges_from_the_fermi_level": {"−1.5 to 0 eV": 0.78, "−0.3 to 0 eV": 0.35, "0 to 0.3 eV": 0.051, "0 to 1.5 eV": 0.25}, "shares_at_the_fermi_level_percent": {"Te 5p": 87, "Ge 4s": 7, "Ge 4p": 3, "Te 5s": 1, "the rest": 2}, "states_at_the_fermi_level_per_eV_per_atom_of_its_element": {"Ge 4s": 0.018, "Ge 4p": 0.007, "Te 5s": 0.001, "Te 5p": 0.11}}, "ground_state": {"method": "r²SCAN+rVV10", "program": "our DFT code", "energy_above_hull_meV_per_atom": 60, "magnetic_order": "none"}, "notes_on_the_results": {"notes": ["Part of Ge 4p lies far down, among the s bands, which pull its lower mark down to −11.3 eV, and can pull its centre too, which comes out at −4.64 eV, so neither is given as a value.", "Within 1.5 eV of the Fermi level the density of states, per eV and atom and averaged over about 0.1 eV, is highest (1.05) at −0.70 eV. It stays above half of that from −1.73 to −0.23 eV, which reaches beyond those 1.5 eV. Within 1.5 eV of the Fermi level it is lowest (0.048) at +0.15 eV.", "The remaining notes are on the crystal's structure and ground state.", "Another structure of this formula, one built by analogy with a form of GeSe₂, in space group I-42d, whose strongest bonds, judged by their lengths, form a three-dimensional network, lies 35 meV per atom below the crystal."]}, "run_times": {"this_property": ["Our DFT code, r²SCAN+rVV10 single point with density of states (6 atoms, 7×7×7 k-mesh, 12×12×12 k-mesh for the density of states): 32 s on 16 vCPUs (AMD EPYC)."]}}